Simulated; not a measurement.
{"formula": "SrMg2As2", "space_group": "P-3m1", "property": "infrared spectrum", "method": {"name": "r²SCAN+rVV10, from the harmonic vibrations at Γ and the Born charges, with the response to a field in r²SCAN", "program": "dft", "known_error": "In our tests of r²SCAN on 200 measured infrared and Raman lines of 41 crystals, half of the frequencies were within 1.6% and nine in ten within 7%, soft ones worst, but no intensity was compared with a measurement."}, "notes": ["By symmetry, the optical modes are 2A1g + 2Eg, seen in Raman spectra alone; and 2A2u + 2Eu, seen in infrared spectra alone.", "The lines are at their harmonic, transverse frequencies. Stability away from Γ wasn't calculated. Intensities are areas, averaged over directions and for a mole of the formula as it's written. A relative one has the largest as 100, and is null where symmetry forbids the line. Brackets give the direction of the field that is absorbed. Only the main shares of the kinetic energy are given. A line with no motion named may still stretch bonds.", "The remaining notes are on the crystal's structure and ground state.", "The gap in r²SCAN+rVV10 is typically 20 to 30% too narrow, by our tests."], "values": {"infrared_active_lines": 4, "strongest_line_cm-1": 252, "its_intensity_km_per_mol": 894, "total_intensity_km_per_mol": 1561, "highest_polar_longitudinal_frequency_cm-1": 304, "lines": [{"frequency_cm-1": 111, "symmetry": "Eg", "relative_intensity": null, "raman_active": true, "kinetic_energy": "As 85%"}, {"frequency_cm-1": 117, "symmetry": "Eu (⊥ c)", "relative_intensity": 16, "raman_active": false, "kinetic_energy": "Sr 69%, As 22%"}, {"frequency_cm-1": 147, "symmetry": "A2u (∥ c)", "relative_intensity": 31, "raman_active": false, "kinetic_energy": "Sr 63%, As 37%"}, {"frequency_cm-1": 172, "symmetry": "A1g", "relative_intensity": null, "raman_active": true, "kinetic_energy": "As 99%"}, {"frequency_cm-1": 252, "symmetry": "Eu (⊥ c)", "relative_intensity": 100, "raman_active": false, "kinetic_energy": "Mg 75%, As 25%", "motion": "stretches Mg–As"}, {"frequency_cm-1": 253, "symmetry": "A1g", "relative_intensity": null, "raman_active": true, "kinetic_energy": "Mg 99%", "motion": "stretches Mg–As"}, {"frequency_cm-1": 272, "symmetry": "Eg", "relative_intensity": null, "raman_active": true, "kinetic_energy": "Mg 85%", "motion": "stretches Mg–As"}, {"frequency_cm-1": 276, "symmetry": "A2u (∥ c)", "relative_intensity": 27, "raman_active": false, "kinetic_energy": "Mg 83%", "motion": "stretches Mg–As"}]}, "structure": {"cell": {"a": 4.402, "c": 7.381}, "sites": [["Sr", "1a", 0, 0, 0], ["Mg", "2d", "1/3", "2/3", 0.3714], ["As", "2d", "1/3", "2/3", 0.7381]], "relaxed_in": "r²SCAN+rVV10", "starting_structure": "a calculated one from the Materials Project"}, "ground_state": {"method": "r²SCAN+rVV10", "program": "dft", "energy_above_hull_meV_per_atom": 0, "magnetic_order": "none"}, "notes_on_the_results": {"notes": ["The Born charges, as means over directions and each element's atoms, are 2.41 for Sr, 1.71 for Mg and −2.91 for As."]}, "run_times": {"this_property": ["r²SCAN+rVV10 finite-difference Γ-point phonons with their ground state (5 atoms, 144 k-points): 28 s on 16 vCPUs (AMD EPYC).", "r²SCAN DFPT permittivity and Born charges with their ground state (5 atoms, 144 k-points, 600-point k-mesh for the field's response in a reduced basis): 1.7 min on 4 vCPUs (AMD EPYC).", "Together these used 14 vCPU-minutes."]}}